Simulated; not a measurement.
{"reaction": "Ti(NMe2)3(OPh) → Ti(NMe2)3 + OPh", "what": "Loss of OPh from tris(dimethylamido)(phenoxo)titanium as a radical, in the gas", "ligands": {"NMe2": "dimethylamido", "OPh": "phenoxo"}, "about": "Each species is calculated as one uncharged molecule in vacuum, in its lowest form found, whatever its form in a real solid, liquid or vapour. Molecules are chosen to fill series, and some have never been made.", "series": ["Loss of OPh from M(NMe2)3(OPh) as a radical, in the gas", "Loss of X from Ti(NMe2)3X as a radical, in the gas"], "method": {"program": "The DFT code, in Gaussian basis sets, with all electrons and scalar relativity (X2C).", "structures": "Shapes, conformers and spins were searched with the learned potential OrbMol-v2. The lowest few of each spin were then relaxed in PBE0-D3(BJ), which also gave the harmonic vibrations. That used x2c-TZVPPall on C and H, and the energies' basis on other atoms.", "energies": "Single points on those structures, each with a search for lower electronic states, in x2c-TZVPPall (quadruple zeta from K on) with added diffuse functions, and with no counterpoise correction. Open shells are unrestricted, and so is a singlet where that lowers it. Each species has the spin that is lowest in ωB97M-V, which is the main method. ωB97M(2) is a double hybrid. Its second-order term can fail badly for a partly filled d shell, above all in the first row.", "CCSD(T)": "On restricted Hartree–Fock orbitals, in x2c-TZVPPall, plus MP2's change on going to x2c-QZVPPall with added diffuse functions. Hf to Hg instead have cc-pwCVTZ-PP and cc-pwCVQZ-PP, with core potentials. The valence is correlated, with any shells just under it, and the rest is frozen. It isn't extrapolated to a complete basis.", "thermal_terms": "An ideal gas at 1 bar, of rigid rotors with PBE0-D3(BJ)'s unscaled harmonic vibrations. The entropy of modes under about 100 cm⁻¹ is damped by Grimme's formula. Only one conformer counts, so entropies and free energies of floppy molecules are rough. All the methods share these terms, and the spin–orbit shift.", "charges_and_bond_orders": "Intrinsic charges and spin populations come from the DFT code's own form of intrinsic atomic orbitals, and bond orders are Wiberg–Mayer indices in similar orbitals.", "spin_orbit_coupling": "Only degenerate radicals' first-order lowering is counted, from their PBE0 orbitals, or for a free atom from the DFT code's built-in PBE atom."}, "check_against_measurements": "This reaction counts as unchecked, as the check had too few cases like it. On 30 measured transition metals' bond enthalpies (nearly all to F, Cl or methyl, and none of them to Zr or Hf), ωB97M-V is off by a mean of 18 kJ/mol (4.8%), and passes the marks that were set beforehand.", "check_of_the_search": "Of 139 random reactions that were searched again, with 2.5 times the effort and other random starts, 0 of 263 species and 2 of 32 saddles came out over 4 kJ/mol lower. The largest fall in a barrier was 41 kJ/mol (13%). The reaction enthalpies moved by a mean of 0.1 kJ/mol (0.04%). That leaves out 1 whose repeat hadn't ended.", "doubts": ["Some of these results are doubtful; see the notes after them."], "products_less_reactants": {"enthalpy_at_298_K_kJ_per_mol": {"ωB97M-V": 368.9, "PBE0-D3(BJ)": 370.4, "r²SCAN-D4": 384.0, "ωB97M(2)": 395.9, "CCSD(T)": 401.1}, "agreement": "The 5 values agree on its sign. They span 32 kJ/mol, or 9% of ωB97M-V's.", "its_parts_kJ_per_mol": {"ωB97M-V electronic energy": 379.0, "spin–orbit shift": 0.0, "PBE0-D3(BJ) zero-point energy": -9.9, "heating to 298 K": -0.2}, "PBE0-D3(BJ)_entropy_at_298_K_J_per_mol_K": 181, "ωB97M-V_Gibbs_energy_at_1_bar_kJ_per_mol": {"298 K": 315, "500 K": 276, "700 K": 236}, "D3(BJ)_dispersion's_part_of_PBE0's_value_kJ_per_mol": 22.9}, "the_broken_bond_in_PBE0-D3(BJ)": {"ligand": "OPh", "distances_Å": {"Ti–O": 1.852}, "bond_order": 0.76, "relaxed_force_constant_N_per_m": 272, "ligand's_intrinsic_charge_e": -0.51, "ligand's_Bader_charge_e": -0.68, "electronic_energy_to_part_the_unrelaxed_fragments_kJ_per_mol": 432, "their_relaxation_afterwards_kJ_per_mol": {"the rest": -32, "the ligand": -19}}, "ceilings_on_the_rate": {"method": "A rough ceiling, as no path was searched: the equilibrium constant, times the rate at which the two products would rejoin if every collision of hard spheres 5 Å across did so, and at most kT/h. A barrier to rejoining, a change of spin or the need to line up makes the real rate lower, perhaps by powers of ten. It's the forward rate alone, in the high-pressure limit, so a small molecule at a reactor's pressure can be far slower, and a surface far faster. The rates aren't checked against measurements, and an error of 10 kJ/mol changes one 8-fold at 300 °C. The methods share their entropies, whose error can be tenfold too, and isn't in the spread.", "200 °C": {"log10_of_the_rate_per_s": {"ωB97M-V": -21.3, "PBE0-D3(BJ)": -21.5, "r²SCAN-D4": -23.0, "ωB97M(2)": -24.3, "CCSD(T)": -24.9}, "spread_across_methods_in_powers_of_ten": 3.5, "in_ωB97M-V": {"set_by": "the products' parting", "ΔH_kJ_per_mol": 367, "log10_of_the_prefactor_of_exp(−ΔH/RT)_per_s": 19.2}}, "300 °C": {"log10_of_the_rate_per_s": {"ωB97M-V": -14.2, "PBE0-D3(BJ)": -14.3, "r²SCAN-D4": -15.5, "ωB97M(2)": -16.6, "CCSD(T)": -17.1}, "spread_across_methods_in_powers_of_ten": 2.9, "in_ωB97M-V": {"set_by": "the products' parting", "ΔH_kJ_per_mol": 366, "log10_of_the_prefactor_of_exp(−ΔH/RT)_per_s": 19.2}}, "400 °C": {"log10_of_the_rate_per_s": {"ωB97M-V": -9.1, "PBE0-D3(BJ)": -9.2, "r²SCAN-D4": -10.3, "ωB97M(2)": -11.2, "CCSD(T)": -11.6}, "spread_across_methods_in_powers_of_ten": 2.5, "in_ωB97M-V": {"set_by": "the products' parting", "ΔH_kJ_per_mol": 365, "log10_of_the_prefactor_of_exp(−ΔH/RT)_per_s": 19.2}}}, "species": [{"species": "Ti(NMe2)3(OPh)", "name": "tris(dimethylamido)(phenoxo)titanium", "formula": "C12H23N3OTi", "spin": "singlet", "starts_relaxed": {"by the learned potential": 40, "by DFT, until clearly higher": 2}, "in_PBE0-D3(BJ)": {"bonds_to_the_centre": [{"ligand": "NMe2", "count": 3, "distances_Å": {"Ti–N": 1.882}, "bond_order": 1.03, "relaxed_force_constant_N_per_m": 328, "ligand's_intrinsic_charge_e": -0.27}, {"ligand": "OPh", "count": 1, "distances_Å": {"Ti–O": 1.852}, "bond_order": 0.76, "relaxed_force_constant_N_per_m": 272, "ligand's_intrinsic_charge_e": -0.51}], "angles_degrees": {"N–Ti–N": [106, 108], "N–Ti–O": [111, 112]}, "centre's_charge_e": {"intrinsic": 1.35, "Bader": 2.15}, "dipole_moment_D": 2.09, "highest_filled_level_eV": -6.01, "orbital_gap_eV": 5.34, "zero_point_energy_kJ_per_mol": 892.0, "entropy_at_298_K_J_per_mol_K": 646, "strongest_harmonic_infrared_bands_[cm⁻¹,km/mol]": [[911, 231], [990, 390], [1328, 490], [1535, 280], [2976, 613]], "atoms_Å": "Ti 0.000 0.000 0.000; C -2.344 -1.489 0.520; N -1.337 -1.233 -0.482; C -1.585 -1.916 -1.722; H -2.394 -2.557 0.775; H -2.129 -0.941 1.443; H -3.342 -1.179 0.183; H -0.809 -1.674 -2.448; H -2.558 -1.636 -2.150; H -1.594 -3.006 -1.583; C 2.273 0.078 -1.996; N 0.962 0.465 -1.554; C 0.330 1.430 -2.420; H 2.239 -0.394 -2.988; H 2.713 -0.637 -1.300; H 2.947 0.943 -2.072; H -0.652 1.718 -2.032; H 0.179 1.026 -3.431; H 0.927 2.348 -2.512; C 1.189 -2.266 1.636; N 1.164 -0.909 1.168; C 2.207 -0.089 1.739; H 0.379 -2.838 1.182; H 1.078 -2.319 2.729; H 2.138 -2.760 1.385; H 2.145 -0.056 2.835; H 2.135 0.942 1.379; H 3.205 -0.462 1.472; C -1.677 3.304 1.997; C -2.082 3.869 3.194; C -1.935 3.180 4.390; C -1.377 1.910 4.374; C -0.968 1.333 3.183; C -1.115 2.027 1.979; O -0.730 1.491 0.821; H -1.786 3.835 1.060; H -2.517 4.862 3.192; H -2.253 3.627 5.323; H -1.257 1.359 5.300; H -0.524 0.344 3.165"}}, {"species": "Ti(NMe2)3", "name": "tris(dimethylamido)titanium", "formula": "C6H18N3Ti", "spin": "doublet", "⟨S²⟩_in_ωB97M-V": 0.754, "starts_relaxed": {"by the learned potential": 32, "by DFT, until clearly higher": 1}, "in_PBE0-D3(BJ)": {"bonds_to_the_centre": [{"ligand": "NMe2", "count": 3, "distances_Å": {"Ti–N": 1.912}, "bond_order": 0.94, "relaxed_force_constant_N_per_m": 294, "ligand's_intrinsic_charge_e": -0.37}], "angles_degrees": {"N–Ti–N": [120]}, "centre's_charge_e": {"intrinsic": 1.12, "Bader": 1.73}, "centre's_intrinsic_spin_population": 1.11, "dipole_moment_D": 0.0, "highest_filled_level_eV": -4.65, "orbital_gap_eV": 4.0, "zero_point_energy_kJ_per_mol": 640.9, "entropy_at_298_K_J_per_mol_K": 517, "strongest_harmonic_infrared_bands_[cm⁻¹,km/mol]": [[599, 210], [991, 456], [1292, 172], [2966, 762], [3002, 274]], "atoms_Å": "Ti 0.000 0.000 0.000; C 2.470 1.646 0.042; N 1.031 1.610 0.056; C 0.455 2.928 0.118; H 2.889 0.636 0.031; H 2.859 2.181 -0.837; H 2.869 2.151 0.934; H 0.750 3.463 1.033; H -0.637 2.882 0.096; H 0.770 3.545 -0.736; C -2.789 -0.985 0.243; N -1.807 -0.005 0.630; C -2.342 0.972 1.542; H -2.372 -1.697 -0.473; H -3.659 -0.514 -0.237; H -3.162 -1.555 1.107; H -2.731 0.500 2.455; H -1.574 1.685 1.849; H -3.170 1.542 1.092; C 1.922 -1.640 -1.560; N 0.781 -1.607 -0.683; C 0.298 -2.927 -0.370; H 1.687 -2.147 -2.507; H 2.773 -2.170 -1.108; H 2.254 -0.629 -1.811; H -0.545 -2.882 0.324; H -0.036 -3.466 -1.269; H 1.077 -3.539 0.106"}}, {"species": "OPh", "name": "phenoxyl radical", "formula": "C6H5O", "smiles": "[O]c1ccccc1", "spin": "doublet", "⟨S²⟩_in_ωB97M-V": 0.799}], "notes_on_the_results": {"doubts": ["ωB97M-V's reaction energy is 32 kJ/mol below CCSD(T)'s 411 (both electronic), so the main value is unsure."]}, "run_times": ["search over shapes, conformers and spins, with the learned potential OrbMol-v2, 3 runs (12 to 40 atoms): 22 to 787 s each on 4 vCPUs (AMD EPYC).", "PBE0-D3(BJ) relaxations and vibrations, in the DFT code, 2 runs (28 to 40 atoms): 239 to 1,012 s each on 16 vCPUs (AMD EPYC).", "single points in four functionals, with PBE0's charges and bond orders, in the DFT code, 2 runs (28 to 40 atoms): 211 to 491 s each on 16 vCPUs (AMD EPYC).", "PBE0-D3(BJ) relaxations and vibrations, in the DFT code (12 atoms): 124 s on 4 vCPUs (AMD EPYC).", "single points in four functionals, with PBE0's charges and bond orders, in the DFT code (12 atoms): 112 s on 4 vCPUs (AMD EPYC).", "CCSD(T) in a triple-zeta basis, and MP2 in a quadruple-zeta one, in the DFT code, 2 runs (28 to 40 atoms): 116 to 199 s each on one H200.", "CCSD(T) in a triple-zeta basis, and MP2 in a quadruple-zeta one, in the DFT code (12 atoms): 214 s on 16 vCPUs (AMD EPYC).", "PBE0-D3(BJ) single points of the two unrelaxed fragments, in the DFT code (28 atoms): 23 s on 16 vCPUs (AMD EPYC)."]}